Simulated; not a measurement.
{"formula": "LiCaMgSiN3", "space_group": "C2/m", "property": "infrared spectrum", "method": {"name": "r²SCAN, from the harmonic vibrations at Γ and the Born charges", "program": "dft", "known_error": "In our tests of r²SCAN on 200 measured infrared and Raman lines of 41 crystals, half of the frequencies were within 1.6% and nine in ten within 7%, soft ones worst, but no intensity was compared with a measurement."}, "notes": ["By symmetry, the optical modes are 11Ag + 10Bg, seen in Raman spectra alone; and 7Au + 11Bu, seen in infrared spectra alone.", "Only a few kinds of bond are examined in naming a mode's motion, so it may also stretch others.", "The lines are at their harmonic, transverse frequencies. Stability away from Γ wasn't calculated. Intensities are areas, averaged over directions and for a mole of the formula as it's written. A relative one has the largest as 100, and is null where symmetry forbids the line. Brackets give the direction of the field that is absorbed. Only the main shares of the kinetic energy are given.", "The remaining notes are on the crystal's structure and ground state.", "The gap in r²SCAN is typically 20 to 30% too narrow, by our tests."], "structure": {"cell": {"a": 5.55, "b": 9.82, "c": 5.984, "beta": 97.03}, "sites": [["Li", "4i", 0.1804, 0, 0.41], ["Ca", "4g", 0, 0.1804, 0], ["Mg", "4h", 0, 0.2648, 0.5], ["Si", "4i", 0.37, 0, 0.8216], ["N", "4i", 0.3081, 0, 0.1102], ["N", "8j", 0.2464, 0.3549, 0.3103]], "relaxed_in": "r²SCAN", "starting_structure": "a calculated one from the Materials Project"}, "values": {"infrared_active_lines": 18, "strongest_line_cm-1": 876, "its_intensity_km_per_mol": 1219, "total_intensity_km_per_mol": 6485, "highest_polar_longitudinal_frequency_cm-1": 983, "lines": [{"frequency_cm-1": 96, "symmetry": "Bg", "relative_intensity": null, "raman_active": true, "kinetic_energy": "N 51%, Ca 36%", "motion": "turns Si₂N₆ groups"}, {"frequency_cm-1": 173, "symmetry": "Bu (⊥ b)", "relative_intensity": 15, "raman_active": false, "kinetic_energy": "Ca 66%"}, {"frequency_cm-1": 176, "symmetry": "Bg", "relative_intensity": null, "raman_active": true, "kinetic_energy": "Ca 51%, N 30%"}, {"frequency_cm-1": 177, "symmetry": "Au (∥ b)", "relative_intensity": 17, "raman_active": false, "kinetic_energy": "Ca 70%"}, {"frequency_cm-1": 184, "symmetry": "Ag", "relative_intensity": null, "raman_active": true, "kinetic_energy": "Ca 41%, Mg 21%, Li 18%"}, {"frequency_cm-1": 217, "symmetry": "Bu (⊥ b)", "relative_intensity": 23, "raman_active": false, "kinetic_energy": "Li 64%, Ca 21%"}, {"frequency_cm-1": 219, "symmetry": "Ag", "relative_intensity": null, "raman_active": true, "kinetic_energy": "Ca 54%, Mg 23%"}, {"frequency_cm-1": 238, "symmetry": "Bg", "relative_intensity": null, "raman_active": true, "kinetic_energy": "N 54%, Li 28%, Mg 16%"}, {"frequency_cm-1": 256, "symmetry": "Au (∥ b)", "relative_intensity": 20, "raman_active": false, "kinetic_energy": "N 67%, Li 29%", "motion": "bends Si₂N₆ groups"}, {"frequency_cm-1": 269, "symmetry": "Bu (⊥ b)", "relative_intensity": 13, "raman_active": false, "kinetic_energy": "Ca 32%, Mg 20%, Li 20%"}, {"frequency_cm-1": 273, "symmetry": "Bg", "relative_intensity": null, "raman_active": true, "kinetic_energy": "Ca 87%"}, {"frequency_cm-1": 289, "symmetry": "Au (∥ b)", "relative_intensity": 32, "raman_active": false, "kinetic_energy": "N 50%, Mg 27%"}, {"frequency_cm-1": 315, "symmetry": "Ag", "relative_intensity": null, "raman_active": true, "kinetic_energy": "Si 39%, Li 37%, N 22%"}, {"frequency_cm-1": 326, "symmetry": "Bg", "relative_intensity": null, "raman_active": true, "kinetic_energy": "Mg 45%, Li 29%, Ca 16%"}, {"frequency_cm-1": 345, "symmetry": "Bu (⊥ b)", "relative_intensity": 11, "raman_active": false, "kinetic_energy": "Mg 44%, N 21%, Li 18%"}, {"frequency_cm-1": 354, "symmetry": "Bu (⊥ b)", "relative_intensity": 29, "raman_active": false, "kinetic_energy": "Mg 40%, N 16%, Ca 16%"}, {"frequency_cm-1": 363, "symmetry": "Bg", "relative_intensity": null, "raman_active": true, "kinetic_energy": "N 58%, Mg 23%"}, {"frequency_cm-1": 388, "symmetry": "Ag", "relative_intensity": null, "raman_active": true, "kinetic_energy": "Mg 47%, Li 19%, N 18%"}, {"frequency_cm-1": 425, "symmetry": "Bg", "relative_intensity": null, "raman_active": true, "kinetic_energy": "Si 33%, Mg 26%, N 25%"}, {"frequency_cm-1": 426, "symmetry": "Ag", "relative_intensity": null, "raman_active": true, "kinetic_energy": "N 81%", "motion": "bends Si₂N₆ groups"}, {"frequency_cm-1": 431, "symmetry": "Bu (⊥ b)", "relative_intensity": 52, "raman_active": false, "kinetic_energy": "N 61%, Mg 18%", "motion": "bends Si₂N₆ groups"}, {"frequency_cm-1": 435, "symmetry": "Au (∥ b)", "relative_intensity": 5, "raman_active": false, "kinetic_energy": "N 39%, Li 38%, Mg 21%"}, {"frequency_cm-1": 470, "symmetry": "Ag", "relative_intensity": null, "raman_active": true, "kinetic_energy": "Li 68%, Si 15%"}, {"frequency_cm-1": 471, "symmetry": "Bg", "relative_intensity": null, "raman_active": true, "kinetic_energy": "N 73%", "motion": "stretches Mg–N"}, {"frequency_cm-1": 498, "symmetry": "Au (∥ b)", "relative_intensity": 3, "raman_active": false, "kinetic_energy": "N 87%", "motion": "bends Si₂N₆ groups"}, {"frequency_cm-1": 511, "symmetry": "Bu (⊥ b)", "relative_intensity": 7, "raman_active": false, "kinetic_energy": "Li 59%, N 26%"}, {"frequency_cm-1": 532, "symmetry": "Ag", "relative_intensity": null, "raman_active": true, "kinetic_energy": "N 47%, Si 37%, Li 17%"}, {"frequency_cm-1": 535, "symmetry": "Bg", "relative_intensity": null, "raman_active": true, "kinetic_energy": "Mg 57%, N 25%", "motion": "stretches Mg–N"}, {"frequency_cm-1": 537, "symmetry": "Bu (⊥ b)", "relative_intensity": 33, "raman_active": false, "kinetic_energy": "N 70%, Mg 23%", "motion": "bends Si₂N₆ groups"}, {"frequency_cm-1": 582, "symmetry": "Au (∥ b)", "relative_intensity": 5, "raman_active": false, "kinetic_energy": "N 50%, Si 30%", "motion": "bends Si₂N₆ groups"}, {"frequency_cm-1": 610, "symmetry": "Ag", "relative_intensity": null, "raman_active": true, "kinetic_energy": "Si 48%, N 40%", "motion": "bends Si₂N₆ groups"}, {"frequency_cm-1": 662, "symmetry": "Ag", "relative_intensity": null, "raman_active": true, "kinetic_energy": "N 90%", "motion": "stretches Si–N antisymmetrically"}, {"frequency_cm-1": 729, "symmetry": "Bu (⊥ b)", "relative_intensity": 62, "raman_active": false, "kinetic_energy": "N 63%, Si 33%", "motion": "stretches Si–N"}, {"frequency_cm-1": 741, "symmetry": "Bu (⊥ b)", "relative_intensity": 58, "raman_active": false, "kinetic_energy": "N 55%, Si 44%", "motion": "stretches Si–N"}, {"frequency_cm-1": 779, "symmetry": "Ag", "relative_intensity": null, "raman_active": true, "kinetic_energy": "N 92%", "motion": "stretches Si–N symmetrically"}, {"frequency_cm-1": 853, "symmetry": "Bu (⊥ b)", "relative_intensity": 47, "raman_active": false, "kinetic_energy": "N 90%", "motion": "stretches Si–N symmetrically"}, {"frequency_cm-1": 876, "symmetry": "Au (∥ b)", "relative_intensity": 100, "raman_active": false, "kinetic_energy": "N 66%, Si 33%", "motion": "stretches Si–N antisymmetrically"}, {"frequency_cm-1": 901, "symmetry": "Bg", "relative_intensity": null, "raman_active": true, "kinetic_energy": "N 73%, Si 27%", "motion": "stretches Si–N antisymmetrically"}, {"frequency_cm-1": 937, "symmetry": "Ag", "relative_intensity": null, "raman_active": true, "kinetic_energy": "N 77%, Si 22%", "motion": "stretches Si–N symmetrically"}]}, "ground_state": {"method": "r²SCAN", "program": "dft", "energy_above_hull_meV_per_atom": 3, "magnetic_order": "none"}, "notes_on_the_results": {"notes": ["The Born charges, as means over directions and each element's atoms, are 1.07 for Li, 2.32 for Ca, 1.93 for Mg, 2.55 for Si and −2.62 for N. A line's dipole needn't follow from the mean Born charges, since their principal values run from 1.87 to 3.11 for Si and from −3.33 to −2.20 for N."]}, "run_times": {"this_property": ["r²SCAN DFPT Γ-point phonons, permittivity and Born charges with their ground state (14 atoms, 60 k-points, further k-points of its own for the field's response): 23 s on 16 vCPUs (AMD EPYC)."]}}